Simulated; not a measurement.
{"formula": "V3W(PO4)6", "space_group": "P1", "property": "magnetic ground state among collinear orders", "method": {"name": "r²SCAN+U (U = 1 eV on V and 3 eV on W)", "program": "dft", "known_error": "On oxides and halides with a U in our tests, it told rightly whether a magnet has a net moment or is an antiferromagnet in 158 of 184, missed measured ordered moments by 0.3 μB on average, and gave an order to 10 of 11 that really have none. Its competing phases and elements may have used one too. Put on one zero, their energies agreed within 0.13 meV per atom in nine of ten, but about one magnetic run in fifty ended in another state."}, "notes": ["The moments are spins alone, and a site's is that within a sphere whose radius is about 0.4 of its atom's shortest bond.", "A label such as V2 counts that element's sites, in the structure's order.", "The values with spin–orbit coupling rest on a further run, with no atom moved and the spins started along c. All the others leave it out.", "A U can give moments to a compound with one d electron that really has none, as it does the metal SrVO₃, and VO₂, whose ions really pair.", "With a U, an order of the d orbitals can distort a crystal far more than it really does."], "caution": "Some of these results are doubtful; see the notes after them.", "values": {"magnetic_order": "ferromagnetic", "kind_of_order_is_decided_in_this_method": false, "net_moment_μB_per_formula_unit": 3.0, "magnetisation_T": 0.079, "site_moments_μB": {"V2": 0.8, "V3": 0.82, "V1": 0.81}, "with_spin_orbit": {"sizes_of_spin_moments_μB": {"V": 0.81}, "net_spin_moment_μB_per_formula_unit": 3.0}, "without_it_on_the_same_k_points": {"sizes_of_spin_moments_μB": {"V": 0.81}, "net_spin_moment_μB_per_formula_unit": 3.0}, "list_of_orders_from_another_structure_or_filling": [{"order": "spins opposed in all of the V–V pairs at 4.71 Å, none at 4.96 Å and none at 5.48 Å", "energy_meV_per_magnetic_atom": -101}, {"order": "spins opposed in all of the V–V pairs at 4.71 Å, none at 4.96 Å and all at 5.48 Å", "energy_meV_per_magnetic_atom": -101}, {"order": "spins opposed in none of the V–V pairs at 4.71 Å, none at 4.96 Å and all at 5.48 Å", "energy_meV_per_magnetic_atom": -99}, {"order": "spins opposed in none of the V–V pairs at 4.71 Å, 1/3 at 4.96 Å and 1/3 at 5.48 Å", "energy_meV_per_magnetic_atom": -99}, {"order": "parallel spins", "energy_meV_per_magnetic_atom": 0}]}, "structure": {"cell": {"a": 8.383, "b": 8.405, "c": 8.706, "alpha": 90.58, "beta": 118.34, "gamma": 119.71}, "sites": [["V", "1a", 0, 0, 0], ["V", "1a", 0.0002, 0.4972, 0.5109], ["V", "1a", 0.5724, 0.28, 0.8621], ["W", "1a", 0.567, 0.7779, 0.3551], ["P", "1a", 0.0553, 0.3837, 0.1762], ["P", "1a", 0.0745, 0.1786, 0.691], ["P", "1a", 0.5014, 0.8866, 0.6927], ["P", "1a", 0.5037, 0.1099, 0.1779], ["P", "1a", 0.7863, 0.6042, 0.6864], ["P", "1a", 0.7931, 0.669, 0.1845], ["O", "1a", 0.0403, 0.1968, 0.1594], ["O", "1a", 0.0422, 0.1622, 0.8493], ["O", "1a", 0.0665, 0.4393, 0.35], ["O", "1a", 0.105, 0.3639, 0.6552], ["O", "1a", 0.26, 0.1659, 0.7202], ["O", "1a", 0.2818, 0.5495, 0.2097], ["O", "1a", 0.2929, 0.7285, 0.6717], ["O", "1a", 0.296, 0.0961, 0.1346], ["O", "1a", 0.4697, 0.9144, 0.2101], ["O", "1a", 0.4931, 0.8403, 0.5139], ["O", "1a", 0.5308, 0.0825, 0.7154], ["O", "1a", 0.534, 0.1202, 0.02], ["O", "1a", 0.6167, 0.446, 0.7135], ["O", "1a", 0.6269, 0.4756, 0.0274], ["O", "1a", 0.6432, 0.7212, 0.2014], ["O", "1a", 0.6523, 0.634, 0.5023], ["O", "1a", 0.6971, 0.8971, 0.8531], ["O", "1a", 0.699, 0.2684, 0.3568], ["O", "1a", 0.8569, 0.0033, 0.5124], ["O", "1a", 0.8855, 0.3908, 0.0074], ["O", "1a", 0.917, 0.5434, 0.6575], ["O", "1a", 0.9239, 0.6537, 0.369], ["O", "1a", 0.941, 0.8303, 0.1441], ["O", "1a", 0.948, 0.7963, 0.8371]], "relaxed_in": "r²SCAN+U (U = 1 eV on V and 3 eV on W)", "starting_structure": "a calculated one from the Materials Project"}, "ground_state": {"method": "r²SCAN+U", "program": "dft", "energy_above_hull_meV_per_atom": 1}, "notes_on_the_results": {"notes": ["Opposed spins lay about as low or lower in the rougher runs, and that order may not have been relaxed in the structure by which parallel spins then gained, so the kind of order isn't decided.", "By their coarse meshes of k-points, the list's energies can be several meV off.", "The runs in the list of orders had another structure, spin state or filling of the orbitals than the ground state, so their energies don't measure the coupling of its spins.", "The crystal's relaxation began in space group R3 with 34 atoms in the primitive cell, and didn't keep that symmetry.", "This is the lowest state found from 26 collinear starts. The list's distances and energies, per V, are from rougher runs with fewer k-points, on one structure from earlier in the search, far from the final one. With the two compared states relaxed and with the full k-points, the best other state lies 2.6 meV per V higher. The list leaves out further states, from −98 up. In the list, the state at 0 is a metal.", "Parallel spins gain 38 meV per V by a distortion that changes the crystal's symmetry, to which an opposed order led, and the comparison allows for that.", "The electrons with a U may settle in several states, and this is the lowest that a search found in this cell. The orbitals with a U have less symmetry than the starting structure, and the atoms were free to follow."]}}